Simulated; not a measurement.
{"reaction": "HfCl3(NHiPr) → HfHCl3 + HN=CMe2", "what": "β-Hydride elimination from NHiPr in trichloro(isopropylamido)hafnium, in the gas", "ligands": {"NHiPr": "isopropylamido"}, "about": "Each species is calculated as one uncharged molecule in vacuum, in its lowest form found, whatever its form in a real solid, liquid or vapour. Molecules are chosen to fill series, and some have never been made.", "series": ["β-Hydride elimination from NHiPr in MCl3(NHiPr), in the gas", "β-Hydride elimination from X in HfCl3X, in the gas"], "method": {"program": "The DFT code, in Gaussian basis sets, with all electrons and scalar relativity (X2C).", "structures": "Shapes, conformers and spins were searched with the learned potential OrbMol-v2. The lowest few of each spin were then relaxed in PBE0-D3(BJ), which also gave the harmonic vibrations. That used x2c-TZVPPall on C and H, and the energies' basis on other atoms.", "energies": "Single points on those structures, each with a search for lower electronic states, in x2c-TZVPPall (quadruple zeta from K on) with added diffuse functions, and with no counterpoise correction. Open shells are unrestricted, and so is a singlet where that lowers it. Each species has the spin that is lowest in ωB97M-V, which is the main method. ωB97M(2) is a double hybrid.", "CCSD(T)": "On restricted Hartree–Fock orbitals, in x2c-TZVPPall, plus MP2's change on going to x2c-QZVPPall with added diffuse functions. Hf to Hg instead have cc-pwCVTZ-PP and cc-pwCVQZ-PP, with core potentials. The valence is correlated, with any shells just under it, and the rest is frozen. It isn't extrapolated to a complete basis.", "thermal_terms": "An ideal gas at 1 bar, of rigid rotors with PBE0-D3(BJ)'s unscaled harmonic vibrations. The entropy of modes under about 100 cm⁻¹ is damped by Grimme's formula. Only one conformer counts, so entropies and free energies of floppy molecules are rough. All the methods share these terms, and the spin–orbit shift.", "charges_and_bond_orders": "Intrinsic charges and spin populations come from the DFT code's own form of intrinsic atomic orbitals, and bond orders are Wiberg–Mayer indices in similar orbitals.", "spin_orbit_coupling": "Its shift is that of self-consistent two-component PBE0, in a triple-zeta basis with spin–orbit core potentials on heavy atoms. A light degenerate radical has its first-order lowering instead, and a free F, Cl or Br atom has its hydride's shift plus that lowering (an atom's from the DFT code's built-in PBE atom)."}, "check_against_measurements": "This kind of step is unchecked, as the check had no such case. On 16 measured enthalpies of reductive elimination (of H2, CH4, SiH4 or a halogen, mostly from groups 13 and 14), ωB97M-V is off by a mean of 11 kJ/mol (3.7%), and passes the marks that were set beforehand.", "check_of_the_search": "Of 139 random reactions that were searched again, with 2.5 times the effort and other random starts, 0 of 263 species and 2 of 32 saddles came out over 4 kJ/mol lower. The largest fall in a barrier was 41 kJ/mol (13%). The reaction enthalpies moved by a mean of 0.1 kJ/mol (0.04%). That leaves out 1 whose repeat hadn't ended.", "products_less_reactants": {"enthalpy_at_298_K_kJ_per_mol": {"ωB97M-V": 208.7, "PBE0-D3(BJ)": 219.2, "r²SCAN-D4": 216.2, "ωB97M(2)": 217.6, "CCSD(T)": 217.6}, "agreement": "The 5 values agree on its sign. They span 11 kJ/mol, or 5% of ωB97M-V's.", "its_parts_kJ_per_mol": {"ωB97M-V electronic energy": 226.4, "spin–orbit shift": -0.1, "PBE0-D3(BJ) zero-point energy": -17.8, "heating to 298 K": 0.2}, "PBE0-D3(BJ)_entropy_at_298_K_J_per_mol_K": 174, "ωB97M-V_Gibbs_energy_at_1_bar_kJ_per_mol": {"298 K": 157, "500 K": 119, "700 K": 82}, "D3(BJ)_dispersion's_part_of_PBE0's_value_kJ_per_mol": 15.2}, "barrier": {"path": "One step, in the reactant's spin, in which a hydrogen moves from the ligand's β carbon to the centre, through a four-membered ring. No other mechanism was searched, and one may be faster.", "search": "It's the lowest found in 16 tries with the learned potential OrbMol-v2, refined in PBE0-D3(BJ). Only the potential's own saddle, which lies close by, was followed downhill to both sides.", "check_against_measurements": "This reaction counts as unchecked, as the check had too few cases like it. A check on 9 measured activation energies (of β-hydride elimination from alkyls of B, Al and Ga, and of the decay of SiH4, Si2H6 and GeH4) missed its marks, as only 5 gave a saddle in PBE0. With ωB97M-V added for such saddles, 9 of the same cases give one, and ωB97M-V is off by a mean of 10 kJ/mol (6.3%), and most on Si2H6, whose saddle lies under its products. Its changes between like molecules are 83% off, and too few are clear for a verdict.", "notes": ["In enthalpy the saddle lies below the separate products, so parting those takes more than this barrier."], "from_the_separate_reactants_to_the_saddle_without_tunnelling": {"enthalpy_at_298_K_kJ_per_mol": {"ωB97M-V": 149.3, "PBE0-D3(BJ)": 152.6, "r²SCAN-D4": 147.8, "ωB97M(2)": 153.2, "CCSD(T)": 157.9}, "agreement": "The 5 values agree on its sign. They span 10 kJ/mol, or 7% of ωB97M-V's.", "its_parts_kJ_per_mol": {"ωB97M-V electronic energy": 162.9, "spin–orbit shift": 0.1, "PBE0-D3(BJ) zero-point energy": -12.0, "heating to 298 K": -1.8}, "PBE0-D3(BJ)_entropy_at_298_K_J_per_mol_K": -9, "ωB97M-V_Gibbs_energy_at_1_bar_kJ_per_mol": {"298 K": 152, "500 K": 152, "700 K": 153}, "D3(BJ)_dispersion's_part_of_PBE0's_value_kJ_per_mol": -2.1}, "saddle_in_PBE0-D3(BJ)": {"imaginary_wavenumber_cm⁻¹": 204, "breaking": [{"bond": "C–H", "length_Å": 1.932, "order": 0.17}, {"bond": "Hf–N", "length_Å": 2.236, "order": 0.49}], "forming": [{"bond": "Hf–H", "length_Å": 1.869, "order": 0.62}], "moving_hydrogen's_intrinsic_charge_e": -0.25, "centre's_intrinsic_charge_e": 1.2, "atoms_Å": "Hf 0.000 0.000 0.000; Cl -1.289 1.722 -0.951; Cl 1.625 1.290 1.092; Cl 1.318 -1.354 -1.366; C -0.957 -2.969 1.296; C -1.787 -1.740 1.098; C -2.788 -1.433 2.163; N -1.866 -1.227 -0.108; H -0.174 -3.052 0.545; H -0.529 -3.011 2.295; H -1.628 -3.827 1.171; H -0.333 -0.635 1.727; H -2.333 -1.471 3.151; H -3.567 -2.201 2.126; H -3.251 -0.459 2.014; H -2.629 -0.559 -0.189"}}, "rates": {"method": "Transition-state theory for this one path, with no tunnelling or recrossing. It's capped where the step or its reverse would outrun the collisions of hard spheres 5 Å across. It's the forward rate alone, in the high-pressure limit, so a small molecule at a reactor's pressure can be far slower, and a surface far faster. The rates aren't checked against measurements, and an error of 10 kJ/mol changes one 8-fold at 300 °C. The methods share their entropies, whose error can be tenfold too, and isn't in the spread.", "200 °C": {"log10_of_the_rate_per_s": {"ωB97M-V": -4.0, "PBE0-D3(BJ)": -5.1, "r²SCAN-D4": -4.8, "ωB97M(2)": -5.0, "CCSD(T)": -5.0}, "spread_across_methods_in_powers_of_ten": 1.2, "in_ωB97M-V": {"set_by": "the products' parting", "ΔH_kJ_per_mol": 207, "log10_of_the_prefactor_of_exp(−ΔH/RT)_per_s": 18.9}}, "300 °C": {"log10_of_the_rate_per_s": {"ωB97M-V": -0.8, "PBE0-D3(BJ)": -1.1, "r²SCAN-D4": -0.7, "ωB97M(2)": -1.2, "CCSD(T)": -1.6}, "spread_across_methods_in_powers_of_ten": 0.9, "in_ωB97M-V": {"set_by": "the saddle", "ΔH_kJ_per_mol": 148, "log10_of_the_prefactor_of_exp(−ΔH/RT)_per_s": 12.7}}, "400 °C": {"log10_of_the_rate_per_s": {"ωB97M-V": 1.3, "PBE0-D3(BJ)": 1.0, "r²SCAN-D4": 1.4, "ωB97M(2)": 1.0, "CCSD(T)": 0.6}, "spread_across_methods_in_powers_of_ten": 0.8, "in_ωB97M-V": {"set_by": "the saddle", "ΔH_kJ_per_mol": 148, "log10_of_the_prefactor_of_exp(−ΔH/RT)_per_s": 12.8}}}, "species": [{"species": "HfCl3(NHiPr)", "name": "trichloro(isopropylamido)hafnium", "formula": "C3H8Cl3HfN", "spin": "singlet", "starts_relaxed": {"by the learned potential": 24, "by DFT, until clearly higher": 2}, "in_PBE0-D3(BJ)": {"bonds_to_the_centre": [{"ligand": "Cl", "count": 1, "distances_Å": {"Hf–Cl": 2.321}, "bond_order": 1.05, "relaxed_force_constant_N_per_m": 245, "ligand's_intrinsic_charge_e": -0.34}, {"ligand": "Cl", "count": 2, "distances_Å": {"Hf–Cl": 2.332}, "bond_order": 0.99, "relaxed_force_constant_N_per_m": 236, "ligand's_intrinsic_charge_e": -0.37}, {"ligand": "NHiPr", "count": 1, "distances_Å": {"Hf–N": 1.968}, "bond_order": 1.16, "relaxed_force_constant_N_per_m": 381, "ligand's_intrinsic_charge_e": -0.21}], "angles_degrees": {"Cl–Hf–Cl": [109, 113], "Cl–Hf–N": [107]}, "centre's_charge_e": {"intrinsic": 1.28, "Bader": 2.43}, "dipole_moment_D": 3.2, "highest_filled_level_eV": -7.65, "orbital_gap_eV": 6.17, "zero_point_energy_kJ_per_mol": 297.7, "entropy_at_298_K_J_per_mol_K": 473, "strongest_harmonic_infrared_bands_[cm⁻¹,km/mol]": [[383, 160], [538, 76], [1095, 87], [1189, 44], [1426, 63]], "atoms_Å": "Hf 0.000 0.000 0.000; Cl -0.824 0.974 -1.938; Cl 0.350 1.527 1.728; Cl 1.956 -1.221 -0.347; C -1.118 -3.553 1.530; C -1.150 -2.068 1.851; C -2.189 -1.728 2.905; N -1.356 -1.275 0.639; H -0.347 -3.772 0.791; H -0.918 -4.142 2.427; H -2.082 -3.873 1.125; H -0.164 -1.791 2.251; H -2.008 -2.285 3.826; H -3.190 -1.986 2.547; H -2.172 -0.662 3.134; H -2.248 -1.471 0.202"}}, {"species": "HfHCl3", "name": "trichlorohydridohafnium", "formula": "HCl3Hf", "spin": "singlet", "starts_relaxed": {"by the learned potential": 16, "by DFT, until clearly higher": 3}, "in_PBE0-D3(BJ)": {"bonds_to_the_centre": [{"ligand": "H", "count": 1, "distances_Å": {"Hf–H": 1.811}, "bond_order": 0.86, "relaxed_force_constant_N_per_m": 187, "ligand's_intrinsic_charge_e": -0.29}, {"ligand": "Cl", "count": 3, "distances_Å": {"Hf–Cl": 2.302}, "bond_order": 1.09, "relaxed_force_constant_N_per_m": 259, "ligand's_intrinsic_charge_e": -0.31}], "angles_degrees": {"Cl–Hf–Cl": [113], "Cl–Hf–H": [105]}, "centre's_charge_e": {"intrinsic": 1.22, "Bader": 2.36}, "dipole_moment_D": 0.23, "highest_filled_level_eV": -9.23, "orbital_gap_eV": 7.09, "zero_point_energy_kJ_per_mol": 25.6, "entropy_at_298_K_J_per_mol_K": 350, "strongest_harmonic_infrared_bands_[cm⁻¹,km/mol]": [[384, 103], [529, 183], [1800, 208]], "atoms_Å": "Hf 0.000 0.000 0.000; H 1.319 -0.988 -0.750; Cl 0.841 2.140 0.123; Cl -0.373 -0.956 2.061; Cl -1.790 -0.197 -1.434"}}, {"species": "HN=CMe2", "name": "2-propanimine", "formula": "C3H7N", "smiles": "CC(C)=N", "spin": "singlet"}], "run_times": ["search over shapes, conformers and spins, with the learned potential OrbMol-v2, 3 runs (5 to 16 atoms): 17 to 73 s each on 4 vCPUs (AMD EPYC).", "PBE0-D3(BJ) relaxations and vibrations, in the DFT code (16 atoms): 482 s on 8 vCPUs (AMD EPYC).", "single points in four functionals, with PBE0's charges and bond orders, in the DFT code, 2 runs (16 atoms): 158 to 233 s each on 8 vCPUs (AMD EPYC).", "PBE0-D3(BJ) relaxations and vibrations, in the DFT code, 2 runs (5 to 11 atoms): 34 to 387 s each on 4 vCPUs (AMD EPYC).", "single points in four functionals, with PBE0's charges and bond orders, in the DFT code, 2 runs (5 to 11 atoms): 56 to 98 s each on 4 vCPUs (AMD EPYC).", "PBE0 single points without and with spin–orbit coupling, in the DFT code, 2 runs (16 atoms): 17 to 23 s each on 8 vCPUs (AMD EPYC).", "CCSD(T) in a triple-zeta basis, and MP2 in a quadruple-zeta one, in the DFT code, 2 runs (16 atoms): 358 to 438 s each on 32 vCPUs (AMD EPYC).", "PBE0 single points without and with spin–orbit coupling, in the DFT code, 2 runs (5 to 11 atoms): 6 to 10 s each on 4 vCPUs (AMD EPYC).", "CCSD(T) in a triple-zeta basis, and MP2 in a quadruple-zeta one, in the DFT code (5 atoms): 28 s on 16 vCPUs (AMD EPYC).", "CCSD(T) in a triple-zeta basis, and MP2 in a quadruple-zeta one, in the DFT code (11 atoms): 25 s on 8 vCPUs (AMD EPYC).", "search for the saddle point, with the learned potential OrbMol-v2 (16 atoms): 209 s on 4 vCPUs (AMD EPYC).", "PBE0-D3(BJ) saddle search and vibrations, in the DFT code (16 atoms): 299 s on 8 vCPUs (AMD EPYC)."]}